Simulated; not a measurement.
{"formula": "TiO2", "space_group": "Pbca", "property": "effective masses", "method": {"name": "r²SCAN without spin–orbit coupling or phonons, as the bare bands' conductivity masses, averaged over each edge's carriers at 300 K", "program": "The DFT code and BoltzTraP2 26.3.1", "known_error": "In our tests against HSE06 with spin–orbit coupling, r²SCAN's mean masses were 8% off for the electrons of 12 semiconductors and 13% off for the holes of nine, which were mostly too light."}, "notes": ["A carrier's mass is the harmonic mean over directions.", "The distance to the next band is the least at one k-point, among the states within 0.1 eV of the edge.", "The remaining notes are on the crystal's structure and ground state.", "The gap in r²SCAN is typically 20 to 30% too narrow, by our tests."], "structure": {"cell": {"a": 5.136, "b": 9.188, "c": 5.453}, "sites": [["Ti", "8c", 0.1382, 0.129, 0.0945], ["O", "8c", 0.0354, 0.7303, 0.11], ["O", "8c", 0.1829, 0.5102, 0.3509]], "relaxed_in": "r²SCAN", "starting_structure": "a measured one from the Crystallography Open Database"}, "values": {"electron_mass_mₑ": 1.5, "electron_masses_by_direction_mₑ": {"along c": 0.7, "along b": 3.2, "along a": 4.5}, "electron_density_of_states_mass_mₑ": 2.3, "effective_density_of_conduction_states_at_300_K_per_cm3": 8.9e+19, "conduction_bottom_at": "Γ", "distance_to_the_next_conduction_band_eV": 0.17, "hole_mass_mₑ": 1.7, "hole_masses_by_direction_mₑ": {"along c": 1.5, "along b": 1.7, "along a": 2.1}, "hole_density_of_states_mass_mₑ": 1.7, "effective_density_of_valence_states_at_300_K_per_cm3": 5.4e+19, "valence_top_at": "Γ", "distance_to_the_next_valence_band_eV": 0.08}, "measured": ["Measured on TiO2 (anatase, I41/amd): electron mass 1 m_e (approximate).", "Measured on TiO2 (anatase, I41/amd): electron mass 1 m_e (smallest effective mass, slightly oxygen-deficient).", "Measured on TiO2 (anatase, I41/amd): electron mass 1 m_e (single crystal).", "Measured on TiO2 (anatase, I41/amd): hole mass 0.8 m_e.", "Measured on TiO2 (anatase, I41/amd): hole mass 0.8 m_e (298 K)."], "ground_state": {"method": "r²SCAN", "program": "dft", "energy_above_hull_meV_per_atom": 0, "magnetic_order": "none"}, "run_times": {"this_property": ["r²SCAN single point with band energies, 6 runs (24 atoms, 36 k-points): from 12 s (bands at 49 k-points) to 60 s (bands at 252 k-points) on 16 vCPUs, summing to 3.0 min.", "BoltzTraP2, band interpolation and Boltzmann transport (24 atoms, 8 bands, 489 irreducible k-points): 14 s on 4 vCPUs (AMD EPYC).", "Together these used 48 vCPU-minutes."]}}